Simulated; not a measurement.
{"formula": "Sc4Mn3Al16", "space_group": "P4/mmm", "property": "magnetic ground state among collinear orders", "method": {"name": "r²SCAN", "program": "dft", "known_error": "On metals of V to Ni other than oxides and halides in our tests, it told rightly whether a magnet has a net moment or is an antiferromagnet in 82 of 96, made strong magnets' net moments 14% too large on average, and gave moments to 13 of 22 that have no magnetic order. Its competing phases and elements may have used any of our builds. Put on one zero, their energies agreed within 0.13 meV per atom in nine of ten, but about one magnetic run in fifty ended in another state."}, "notes": ["The moments are spins alone, and a site's is that within a sphere whose radius is about 0.4 of its atom's shortest bond.", "A label such as Mn1 counts that element's sites, in the structure's order.", "Plain r²SCAN's moments in the antiferromagnetic metals that we tested were about right where the measured ones are large, but 1 to 2 μB too high where those are about 2 μB or less. Plain r²SCAN also gives moments, small or large, to many metals that have no magnetic order."], "caution": "Some of these results are doubtful; see the notes after them.", "structure": {"cell": {"a": 5.95, "c": 11.059}, "sites": [["Sc", "4i", 0, 0.5, 0.1843], ["Mn", "1a", 0, 0, 0], ["Mn", "2e", 0, 0.5, 0.5], ["Al", "2g", 0, 0, 0.2135], ["Al", "2h", 0.5, 0.5, 0.1918], ["Al", "4j", 0.2795, 0.2795, 0], ["Al", "8r", 0.2521, 0.2521, 0.3731]], "relaxed_in": "r²SCAN", "starting_structure": "a calculated one from the Alexandria database"}, "values": {"magnetic_order": "antiferromagnetic", "kind_of_order_is_decided_in_this_method": true, "net_moment_μB_per_formula_unit": 0.0, "site_moments_μB": {"Sc": [0.07, -0.07, 0.0], "Mn1": [2.01, -2.01], "Mn2": [2.66, -2.66], "Al4": [0.04, -0.04]}, "list_of_orders": [{"order": "the ground state's order (spins opposed in none of the Mn2–Mn2 pairs at 4.20 Å and half of the Mn1–Mn2 pairs at 6.28 Å)", "energy_meV_per_magnetic_atom": -12.8}, {"order": "parallel spins", "energy_meV_per_magnetic_atom": 0}, {"order": "spins opposed in none of the Mn2–Mn2 pairs at 4.20 Å and all of the Mn1–Mn2 pairs at 6.28 Å", "energy_meV_per_magnetic_atom": 6.3}, {"order": "spins opposed in all of the Mn2–Mn2 pairs at 4.20 Å and half of the Mn1–Mn2 pairs at 6.28 Å", "energy_meV_per_magnetic_atom": 36}]}, "ground_state": {"method": "r²SCAN", "program": "dft", "energy_above_hull_meV_per_atom": 101}, "notes_on_the_results": {"notes": ["By their coarse meshes of k-points, the list's energies can be several meV off.", "Spins are parallel out to 5.95 Å, and opposed in half of the Mn1–Mn2 pairs at 6.28 Å and in none of the Mn1–Mn1 pairs at 8.41 Å. The spins form (001) layers 5.5 Å apart, two up and two down.", "This is the lowest state found from 12 collinear starts. The list's distances and energies, per Mn, are from rougher runs with fewer k-points, on the structure relaxed from parallel spins. With the two compared states relaxed and with the full k-points, this state lies 8.1 meV per Mn below parallel spins. The list leaves out further states, from +56 up.", "In its magnetic order, a distortion shifts atoms by up to 0.02 Å, which is averaged out in the structure that is given."]}}